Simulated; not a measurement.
{"formula": "NbMo7", "space_group": "P4/mmm", "property": "phonon-limited electrical resistivity", "method": {"name": "Harmonic phonons and their coupling to the electrons by linear response in r²SCAN, without spin–orbit coupling, and then the Boltzmann equation, whose result our own script scales to the converged plasma energy", "program": "dft", "known_error": "In our tests it gave 0.35 to 1.6 times the measured resistivities of 37 compounds, and typically 0.85 times."}, "notes": ["Its metals are perfectly ordered here, and a real alloy of them may not be. The resistivity is the ordered model's. Scattering by disorder is left out, and can far outweigh the phonons', so the disordered alloy's may be many times higher.", "The mesh of phonons stands for a supercell 13 Å wide. The electrons' smearing of 0.4 eV, with which the phonons were calculated, can hide a weak charge-density wave. For the sums over the Fermi surface, the phonons and their coupling were interpolated onto a much denser mesh.", "The resistivity that is given without an axis is the inverse of the conductivity's mean over directions, the mean free path is a mean too, and the plasma energy a root mean square.", "In our tests on 20 superconductors, λ in r²SCAN was typically 1.5 times the value inferred from experiment."], "caution": "Some of these results are doubtful; see the notes after them.", "values": {"resistivity_300K_microohm_cm": 6.8, "resistivity_by_axis_300K_microohm_cm": {"a": 6.8, "c": 6.8}, "resistivity_rise_300K_percent_per_K": 0.38, "resistivity_77K_microohm_cm": 0.68, "resistivity_of_8nm_wire_along_best_of_three_axes_300K_microohm_cm": 18, "current_weighted_mean_free_path_300K_nm": 15, "drude_lifetime_300K_fs": 16, "electronic_thermal_conductivity_by_wiedemann_franz_300K_W_per_m_K": 110, "plasma_energy_eV": 6.7, "plasma_energy_by_axis_eV": {"a": 6.7, "c": 6.8}, "root_mean_square_fermi_speed_1e6_m_per_s": 0.8, "states_of_both_spins_at_fermi_level_per_eV_per_atom": 0.43, "electron_phonon_coupling_lambda": 0.27, "transport_electron_phonon_coupling": 0.29, "phonon_energy_below_which_half_of_the_transport_coupling_lies_meV": 25, "phonon_energy_below_which_half_of_the_resistivity_at_77K_lies_meV": 23}, "structure": {"cell": {"a": 4.479, "c": 6.34}, "sites": [["Nb", "1a", 0, 0, 0], ["Mo", "1b", 0, 0, 0.5], ["Mo", "1c", 0.5, 0.5, 0], ["Mo", "1d", 0.5, 0.5, 0.5], ["Mo", "4i", 0, 0.5, 0.2526]], "relaxed_in": "r²SCAN", "starting_structure": "a calculated one from the Open Quantum Materials Database"}, "ground_state": {"method": "r²SCAN", "program": "dft", "energy_above_hull_meV_per_atom": 0, "magnetic_order": "none"}, "notes_on_the_results": {"notes": ["In μΩ cm, the resistivity is 1207 times the transport coupling, λ_tr, over the square of the plasma energy in eV, times 0.92 for how fully 300 K excites the phonons, and times 0.96 for the rest: the current favours the states that scatter least, and the bands change within kT of the Fermi level. The rise with temperature and the value at 77 K are by Ziman's formula, which at 77 K lay 10 to 80% above the full Boltzmann equation in our tests.", "The wire is a square one along a, the best of three directions at right angles, whose walls scatter every electron diffusely. Wires in other directions may differ: in our two tests on cubic metals, they gave up to 7% more in NiAl, and about twice as much in ReO₃.", "The mean free path isn't scaled to the converged plasma energy, and its convergence with the mesh for the Fermi surface wasn't checked. With an eighth of the points on the mesh for the Fermi surface, the resistivity comes out 2% lower, and the wire's differs by 1%. The full mesh's density of states is within 3% of the converged one. The phonons' own mesh wasn't refined. At q = (0.5, 0, 0), q = (0.5, 0, 0.5), q = (0.5, 0.5, 0) and q = (0.5, 0.5, 0.5) in the reciprocal axes of the cell that is given, where a distortion would double the primitive cell, the phonons are merely interpolated, so an instability there could be missed."]}, "run_times": {"this_property": ["r²SCAN single point, 2 runs (8 atoms): 8 s (72 k-points) and 21 s (720 k-points) on 4 vCPUs (Intel Xeon).", "r²SCAN relaxation (8 atoms, 294 k-points, 4 steps): 20 s on 4 vCPUs (Intel Xeon).", "r²SCAN relaxation (8 atoms, 720 k-points, 5 steps): 18 s on 16 vCPUs (Intel Xeon).", "r²SCAN DFPT electron–phonon coupling with its ground state, Boltzmann resistivity and Eliashberg equations (8 atoms, 486 k-points, 18-point q-mesh, 9,216-point fine k- and q-mesh): 9.0 min on 60 vCPUs (Intel Xeon).", "Together these used 9.1 vCPU-hours."]}}